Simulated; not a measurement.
{"series": "Loss of Cl from BiClₙ as a radical, in the gas", "what_changes": "the number of ligands, n", "about": "These values are gathered from the members' own records, and the series may have further members that aren't given here. A pair of members is compared in the methods that have both. The methods disagree on it if two put it in opposite orders, each by more than any stated margin, and it's otherwise too close to tell if one is within that margin. Signs are counted likewise. A percentage is null where the mean size is within the margin. Agreement between methods doesn't show that they're right.", "quantities": [{"quantity": "the reaction's enthalpy at 298 K, in kJ/mol", "methods_and_checks": ["Single points, in Gaussian bases, on PBE0-D3(BJ) structures, with shared vibrational and spin–orbit terms. CCSD(T) is in a triple-zeta basis, with MP2's correction to quadruple zeta. A member may never have been made. The check that follows covers only the members that are marked as within it. On 36 measured main-group bond enthalpies (nearly all to H, halogens or alkyls, and none of them to Ga or In), ωB97M-V is off by a mean of 10 kJ/mol (3.1%), and passes the marks that were set beforehand."], "members": [{"member": "BiCl3", "ωB97M-V": 295.3, "PBE0-D3(BJ)": 300.4, "r²SCAN-D4": 304.6, "ωB97M(2)": 296.7, "CCSD(T)": 291.1}, {"member": "BiCl2", "note": "BiCl has a degenerate ground state, whose spin–orbit lowering (about 32 kJ/mol to first order) is treated only roughly, and may be missed in part or wholly. Every method shares that error.", "ωB97M-V": 259.9, "PBE0-D3(BJ)": 263.2, "r²SCAN-D4": 265.6, "ωB97M(2)": 256.5, "CCSD(T)": 248.2}, {"member": "BiCl", "note": "BiCl has a degenerate ground state, whose spin–orbit lowering (about 32 kJ/mol to first order) is treated only roughly, and may be missed in part or wholly. Every method shares that error.", "ωB97M-V": 299.1, "PBE0-D3(BJ)": 301.2, "r²SCAN-D4": 302.7, "ωB97M(2)": 291.0, "CCSD(T)": 280.5}], "agreement": {"margin": 4.0, "all methods": {"on_each_member's_sign": {"agree": 3, "disagree": 0}, "on_each_pair's_order": {"agree": 2, "disagree": 0, "too_close_to_tell": 1}}, "PBE0-D3(BJ) against ωB97M-V": {"on_each_member's_sign": {"agree": 3, "disagree": 0}, "on_each_pair's_order": {"agree": 2, "disagree": 0, "too_close_to_tell": 1}, "mean_difference": 3.5, "mean_absolute_difference_as_percent_of_the_mean_size": 1.2, "mean_absolute_difference_in_changes_between_members_as_percent_of_their_mean_size": 7.7}, "r²SCAN-D4 against ωB97M-V": {"on_each_member's_sign": {"agree": 3, "disagree": 0}, "on_each_pair's_order": {"agree": 2, "disagree": 0, "too_close_to_tell": 1}, "mean_difference": 6.2, "mean_absolute_difference_as_percent_of_the_mean_size": 2.2, "mean_absolute_difference_in_changes_between_members_as_percent_of_their_mean_size": 14.5}, "ωB97M(2) against ωB97M-V": {"on_each_member's_sign": {"agree": 3, "disagree": 0}, "on_each_pair's_order": {"agree": 2, "disagree": 0, "too_close_to_tell": 1}, "mean_difference": -3.37, "mean_absolute_difference_as_percent_of_the_mean_size": 1.5, "mean_absolute_difference_in_changes_between_members_as_percent_of_their_mean_size": 24.2}, "CCSD(T) against ωB97M-V": {"on_each_member's_sign": {"agree": 3, "disagree": 0}, "on_each_pair's_order": {"agree": 2, "disagree": 0, "too_close_to_tell": 1}, "mean_difference": -11.5, "mean_absolute_difference_as_percent_of_the_mean_size": 4.0, "mean_absolute_difference_in_changes_between_members_as_percent_of_their_mean_size": 36.7}}}, {"quantity": "the length of the bond that breaks, in Å", "methods_and_checks": ["Relaxed in PBE0-D3(BJ), in the DFT code. On 33 measured gas-phase bond lengths, PBE0-D3(BJ) is off by a mean of 0.009 Å (0.5%), and passes the marks that were set beforehand."], "members": [{"member": "BiCl3", "PBE0-D3(BJ)": 2.423}, {"member": "BiCl2", "PBE0-D3(BJ)": 2.427}, {"member": "BiCl", "PBE0-D3(BJ)": 2.432}]}]}